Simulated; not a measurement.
{"formula": "Dy3Ru2Ge3", "space_group": "Cmcm", "property": "Mössbauer parameters", "of": {"nucleus": "99Ru"}, "method": {"name": "r²SCAN", "program": "our DFT code", "known_error": "In our tests its isomer shifts missed 11 measured ones by 0.06 mm/s on average, of a range of 1.9."}, "notes": ["The parameters are for atoms at rest. Velocities are for the γ ray of 89.4 keV. The coupling is eQVzz, for the excited level's tabulated quadrupole moment Q of +231 mb (Stone, IAEA, INDC(NDS)-0833, 2021).", "The isomer shift is against Ru metal, from the density at the nucleus by a straight line that is fitted to the measured shifts of 11 sites. Four of those are complex ions, which we calculated in salts of our own choice. We haven't compared this nucleus's calculated couplings with measured ones. Any hyperfine field from the 4f moments of Dy is left out.", "The remaining notes are on the crystal's structure and ground state.", "Dy is calculated as trivalent, with its 4f electrons held in the core, so their moment and levels are left out. Its PAW file is pslibrary's, regenerated with an added f projector that was set by agreement with VASP."], "values": {"sites": {"Ru": {"isomer_shift_mm_per_s": -0.38, "quadrupole_coupling_mm_per_s": -0.45, "Vzz_1e21_V_per_m2": -5.82, "asymmetry": 0.51, "Vzz_axis": "at 62° to its shortest bond (to Ge)"}}}, "structure": {"cell": {"a": 4.238, "b": 10.812, "c": 13.902}, "sites": [["Dy", "4c", 0, 0.1463, 0.25], ["Dy", "8f", 0, 0.4208, 0.1126], ["Ru", "8f", 0, 0.2864, 0.5819], ["Ge", "4c", 0, 0.8349, 0.25], ["Ge", "8f", 0, 0.1171, 0.0405]], "relaxed_in": "r²SCAN", "starting_structure": "a calculated one from the Materials Project"}, "ground_state": {"method": "r²SCAN", "program": "our DFT code", "energy_above_hull_meV_per_atom": 15, "magnetic_order_without_4f_moments": "none"}, "notes_on_the_results": {"notes": ["By Löwdin's projections, Ru's d orbitals hold 7.47 electrons, and dxy + dx²−y² − (dxz + dyz)/2 − dz² is −0.12, with z along the axis of Vzz. These counts move charge from anions to cations, so they compare only between sites with like neighbours, and to about 0.03 electron. A positive imbalance makes Vzz more positive, but uneven p orbitals, which aren't counted, often outweigh it."]}, "run_times": {"this_property": ["Our DFT code, r²SCAN single point with electric field gradients, 2 runs (16 atoms): 18 s (288 k-points) and 31 s (648 k-points) on 16 vCPUs (AMD EPYC).", "Our DFT code, r²SCAN single point (16 atoms, 288 k-points): 27 s on 16 vCPUs (AMD EPYC).", "Together these used 20 vCPU-minutes."]}}